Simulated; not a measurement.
{"formula": "MgRhAl3", "space_group": "Pnma", "property": "optical response and colour of a metal", "method": {"name": "r²SCAN", "program": "dft", "known_error": "In our tests on 21 metals, its reflectance near 633 nm missed the measured one by 4 percentage points in the median, but by 19 to 28 in copper, TiN and AuAl₂, and in an earlier test by 38 in VN."}, "notes": ["The spectrum is that of independent particles, without local fields or spin–orbit coupling. The free electrons' damping isn't calculated, but taken as 0.1 eV. The transitions between bands are smeared by 0.1 eV, and their lifetimes, which would smooth peaks and dips, are left out.", "A reflectance is a flat surface's at normal incidence, and the colour is that of its mirror reflection in daylight. They and ε are means over polarisations. The film is free-standing and has that mean ε, and the sunlight is AM1.5G. The sphere is far smaller than the wavelength, and a value for a range is a mean over photon energy.", "The lowest plasmon is taken as the first energy at which ε₁ rises through zero with an ε₂ under 2, or under 5 if that zero is sharp. The strongest peak of energy loss can lie far higher. Over 8 eV ε₁ often grazes zero, so the plasmon can be many eV wide, and another zero could have counted. Its energy hasn't been tested against measurement."], "values": {"unscreened_plasma_energy_of_free_electrons_eV": 4.44, "least_unscreened_plasma_energy_over_polarisations_eV": 3.46, "polarisation_of_plasmon_and_onset": "along b", "lowest_plasmon_eV": 16.55, "interband_onset_eV": null, "reflectance_percent": {"450 nm": 62, "550 nm": 64, "633 nm": 67, "650 nm": 67}, "permittivity_at_633_nm": {"ε1": -11, "ε2": 24}, "interband_ε2": {"0.5 eV": 71, "0.75 eV": 58, "1 eV": 62, "1.25 eV": 45, "1.5 eV": 31, "2 eV": 23, "3 eV": 12, "5 eV": 6.1}, "plasmonic_quality_−ε1/ε2_at_633_nm": 0.45, "colour_CIELAB": {"L*": 84, "a*": 1, "b*": 2, "C*": 2}, "sunlight_absorbed_by_an_opaque_piece_percent": 32, "daylight_through_a_10_nm_film_percent": 20, "width_of_hyperbolic_range_eV": 0.0, "absorption_of_a_small_sphere_in_water_um2_per_um3": {"400 to 700 nm": 14, "700 to 1350 nm": 3.5}, "mean_interband_ε2_from_800_to_2500_nm": 53}, "structure": {"cell": {"a": 8.433, "b": 3.677, "c": 10.991}, "sites": [["Mg", "4c", 0.1575, 0.25, 0.0115], ["Rh", "4c", 0.1548, 0.25, 0.6307], ["Al", "4c", 0.0444, 0.25, 0.4142], ["Al", "4c", 0.318, 0.25, 0.2829], ["Al", "4c", 0.4313, 0.25, 0.717]], "relaxed_in": "r²SCAN", "starting_structure": "a calculated one from the Alexandria database"}, "ground_state": {"method": "r²SCAN", "program": "dft", "energy_above_hull_meV_per_atom": 87, "magnetic_order": "none"}, "notes_on_the_results": {"notes": ["The free electrons' plasma energy is 4.44 eV (3.5 along a, 5.9 along b and 3.5 along c). The plasmon is given for light polarised along b, where the crystal conducts best. With the transitions between bands, the lowest plasmon lies at 16.55 eV, where that polarisation's ε₁ rises through zero and ε₂, with the free electrons' part, is 0.40.", "For light polarised along b, the ε₂ of the transitions between bands is already over 1 at 0.3 eV, the lowest energy that is looked at, so no onset is given. A clear window, in which it stays under 1 just above the plasmon, is looked for only where the plasmon lies under 5 eV.", "At 633 nm, depending on the polarisation, it reflects 62% along a, 68% along b and 70% along c, a contrast of 8 points.", "The absorption of a small sphere of it in water has no strong, clear peak between 0.5 and 5 eV, but rises to 88 μm² per μm³ by 5 eV. The sphere's plasmon needs ε₁ near −3.5 and a small ε₂.", "From 0.55 eV to 1.06 eV, ε₁ is negative for one polarisation and positive for another, and that is the widest of several such stretches. But to count as hyperbolic it has to be larger in size than ε₂ in both, and no such range is 0.05 eV wide. Within that stretch it comes nearest at 0.78 eV, where ε is −5.6 + 72i along a, −41 + 51i along b and 21 + 64i along c."]}, "run_times": {"this_property": ["r²SCAN single point with independent-particle optics (20 atoms, 192 k-points, 96-point k-mesh for the optics, 197 bands, k·p interpolation between the k-points): 59 s on 16 vCPUs (Intel Xeon)."]}}